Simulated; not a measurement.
{"reaction": "TaF5 + H2 → TaHF4 + HF", "what": "Exchange of F in tantalum pentafluoride with H2, in the gas", "about": "Each species is calculated as one uncharged molecule in vacuum, in its lowest form found, whatever its form in a real solid, liquid or vapour. Molecules are chosen to fill series, and some have never been made.", "series": ["Exchange of F in MF5 with H2, in the gas", "Exchange of X in TaX5 with H2, in the gas", "Exchange of F in TaF5 with a co-reactant, in the gas"], "method": {"program": "The DFT code, in Gaussian basis sets, with all electrons and scalar relativity (X2C).", "structures": "Shapes, conformers and spins were searched with the learned potential OrbMol-v2. The lowest few of each spin were then relaxed in PBE0-D3(BJ), which also gave the harmonic vibrations. That used x2c-TZVPPall on C and H, and the energies' basis on other atoms.", "energies": "Single points on those structures, each with a search for lower electronic states, in x2c-TZVPPall (quadruple zeta from K on) with added diffuse functions, and with no counterpoise correction. Open shells are unrestricted, and so is a singlet where that lowers it. Each species has the spin that is lowest in ωB97M-V, which is the main method. ωB97M(2) is a double hybrid.", "CCSD(T)": "On restricted Hartree–Fock orbitals, in x2c-TZVPPall, plus MP2's change on going to x2c-QZVPPall with added diffuse functions. Hf to Hg instead have cc-pwCVTZ-PP and cc-pwCVQZ-PP, with core potentials. The valence is correlated, with any shells just under it, and the rest is frozen. It isn't extrapolated to a complete basis.", "thermal_terms": "An ideal gas at 1 bar, of rigid rotors with PBE0-D3(BJ)'s unscaled harmonic vibrations. The entropy of modes under about 100 cm⁻¹ is damped by Grimme's formula. Only one conformer counts, so entropies and free energies of floppy molecules are rough. All the methods share these terms, and the spin–orbit shift.", "charges_and_bond_orders": "Intrinsic charges and spin populations come from the DFT code's own form of intrinsic atomic orbitals, and bond orders are Wiberg–Mayer indices in similar orbitals.", "spin_orbit_coupling": "Its shift is that of self-consistent two-component PBE0, in a triple-zeta basis with spin–orbit core potentials on heavy atoms. A light degenerate radical has its first-order lowering instead, and a free F, Cl or Br atom has its hydride's shift plus that lowering (an atom's from the DFT code's built-in PBE atom)."}, "check_against_measurements": "This reaction counts as unchecked, as the check had too few cases like it. On 30 measured exchange enthalpies (nearly all the mean, per ligand, of replacing all of a centre's halides, methyls or hydrides with HF or water), ωB97M-V is off by a mean of 5 kJ/mol (11%), and passes the marks that were set beforehand.", "check_of_the_search": "Of 139 random reactions that were searched again, with 2.5 times the effort and other random starts, 0 of 263 species and 2 of 32 saddles came out over 4 kJ/mol lower. The largest fall in a barrier was 41 kJ/mol (13%). The reaction enthalpies moved by a mean of 0.1 kJ/mol (0.04%). That leaves out 1 whose repeat hadn't ended.", "products_less_reactants": {"enthalpy_at_298_K_kJ_per_mol": {"ωB97M-V": 157.8, "PBE0-D3(BJ)": 152.5, "r²SCAN-D4": 172.9, "ωB97M(2)": 159.0, "CCSD(T)": 163.2}, "agreement": "The 5 values agree on its sign. They span 20 kJ/mol, or 13% of ωB97M-V's.", "its_parts_kJ_per_mol": {"ωB97M-V electronic energy": 148.8, "spin–orbit shift": -0.7, "PBE0-D3(BJ) zero-point energy": 12.2, "heating to 298 K": -2.5}, "PBE0-D3(BJ)_entropy_at_298_K_J_per_mol_K": 33, "ωB97M-V_Gibbs_energy_at_1_bar_kJ_per_mol": {"298 K": 148, "500 K": 141, "700 K": 135}, "D3(BJ)_dispersion's_part_of_PBE0's_value_kJ_per_mol": 0.5}, "barrier": {"path": "One step, in the reactant's spin, in which one molecule of the co-reactant binds to the centre, and passes a hydrogen to the leaving ligand's donor atom. No other mechanism was searched, and one may be faster.", "search": "It's the lowest found in 16 tries with the learned potential OrbMol-v2, refined in PBE0-D3(BJ). It was followed downhill to both sides in PBE0-D3(BJ) too.", "check_against_measurements": "This kind of step is unchecked, as the check had no such case. A check on 9 measured activation energies (of β-hydride elimination from alkyls of B, Al and Ga, and of the decay of SiH4, Si2H6 and GeH4) missed its marks, as only 5 gave a saddle in PBE0. With ωB97M-V added for such saddles, 9 of the same cases give one, and ωB97M-V is off by a mean of 10 kJ/mol (6.3%), and most on Si2H6, whose saddle lies under its products. Its changes between like molecules are 83% off, and too few are clear for a verdict.", "notes": ["In enthalpy the saddle lies below the separate products, so parting those takes more than this barrier."], "from_the_separate_reactants_to_the_saddle_without_tunnelling": {"enthalpy_at_298_K_kJ_per_mol": {"ωB97M-V": 148.6, "PBE0-D3(BJ)": 139.9, "r²SCAN-D4": 142.5, "ωB97M(2)": 148.9, "CCSD(T)": 155.9}, "agreement": "The 5 values agree on its sign. They span 16 kJ/mol, or 11% of ωB97M-V's.", "its_parts_kJ_per_mol": {"ωB97M-V electronic energy": 143.6, "spin–orbit shift": 0.1, "PBE0-D3(BJ) zero-point energy": 12.5, "heating to 298 K": -7.7}, "PBE0-D3(BJ)_entropy_at_298_K_J_per_mol_K": -109, "ωB97M-V_Gibbs_energy_at_1_bar_kJ_per_mol": {"298 K": 181, "500 K": 204, "700 K": 228}, "D3(BJ)_dispersion's_part_of_PBE0's_value_kJ_per_mol": -3.4}, "saddle_in_PBE0-D3(BJ)": {"imaginary_wavenumber_cm⁻¹": 693, "breaking": [{"bond": "H–H", "length_Å": 1.087, "order": 0.33}, {"bond": "Ta–F", "length_Å": 2.165, "order": 0.35}], "forming": [{"bond": "F–H", "length_Å": 1.108, "order": 0.4}, {"bond": "Ta–H", "length_Å": 1.907, "order": 0.46}], "moving_hydrogen's_intrinsic_charge_e": 0.35, "centre's_intrinsic_charge_e": 2.11, "atoms_Å": "Ta 0.000 0.000 0.000; F 1.088 0.122 1.477; F -1.195 -0.403 -1.760; F -0.797 1.646 -0.185; F -1.309 -0.879 0.990; F 1.456 0.221 -1.139; H 0.094 -1.739 -0.777; H -0.616 -1.303 -1.474"}}, "rates": {"method": "Transition-state theory for this one path, with no tunnelling or recrossing, for a free precursor molecule in 100 Pa of the co-reactant. It's capped where the step or its reverse would outrun the collisions of hard spheres 5 Å across. It's the forward rate alone, in the high-pressure limit, so a small molecule at a reactor's pressure can be far slower, and a surface far faster. The rates aren't checked against measurements, and an error of 10 kJ/mol changes one 8-fold at 300 °C. The methods share their entropies, whose error can be tenfold too, and isn't in the spread.", "200 °C": {"log10_of_the_rate_per_s": {"ωB97M-V": -12.2, "PBE0-D3(BJ)": -11.2, "r²SCAN-D4": -11.5, "ωB97M(2)": -12.2, "CCSD(T)": -13.0}, "spread_across_methods_in_powers_of_ten": 1.8, "in_ωB97M-V": {"set_by": "the saddle", "ΔH_kJ_per_mol": 145, "log10_of_the_prefactor_of_exp(−ΔH/RT)_per_s": 3.9}}, "300 °C": {"log10_of_the_rate_per_s": {"ωB97M-V": -9.3, "PBE0-D3(BJ)": -8.5, "r²SCAN-D4": -8.8, "ωB97M(2)": -9.4, "CCSD(T)": -10.0}, "spread_across_methods_in_powers_of_ten": 1.5, "in_ωB97M-V": {"set_by": "the saddle", "ΔH_kJ_per_mol": 144, "log10_of_the_prefactor_of_exp(−ΔH/RT)_per_s": 3.8}}, "400 °C": {"log10_of_the_rate_per_s": {"ωB97M-V": -7.3, "PBE0-D3(BJ)": -6.6, "r²SCAN-D4": -6.8, "ωB97M(2)": -7.3, "CCSD(T)": -7.9}, "spread_across_methods_in_powers_of_ten": 1.2, "in_ωB97M-V": {"set_by": "the saddle", "ΔH_kJ_per_mol": 143, "log10_of_the_prefactor_of_exp(−ΔH/RT)_per_s": 3.8}}}, "species": [{"species": "TaF5", "name": "tantalum pentafluoride", "formula": "F5Ta", "spin": "singlet", "starts_relaxed": {"by the learned potential": 16, "by DFT, until clearly higher": 3}, "in_PBE0-D3(BJ)": {"bonds_to_the_centre": [{"ligand": "F", "count": 2, "distances_Å": {"Ta–F": 1.873}, "bond_order": 0.8, "relaxed_force_constant_N_per_m": 454, "ligand's_intrinsic_charge_e": -0.48}, {"ligand": "F", "count": 3, "distances_Å": {"Ta–F": 1.839}, "bond_order": 0.87, "relaxed_force_constant_N_per_m": 495, "ligand's_intrinsic_charge_e": -0.44}], "angles_degrees": {"F–Ta–F": [90, 120, 180]}, "centre's_charge_e": {"intrinsic": 2.27, "Bader": 3.25}, "dipole_moment_D": 0.01, "highest_filled_level_eV": -12.26, "orbital_gap_eV": 9.85, "zero_point_energy_kJ_per_mol": 29.5, "entropy_at_298_K_J_per_mol_K": 350, "strongest_harmonic_infrared_bands_[cm⁻¹,km/mol]": [[105, 9], [208, 47], [241, 27], [664, 292], [715, 344]], "atoms_Å": "Ta 0.000 0.000 0.000; F 1.099 0.159 1.508; F -1.099 -0.156 -1.509; F -0.525 1.751 0.200; F -0.945 -1.343 0.828; F 1.469 -0.407 -1.029"}}, {"species": "H2", "name": "hydrogen", "formula": "H2", "smiles": "[H][H]", "spin": "singlet"}, {"species": "TaHF4", "name": "tetrafluorohydridotantalum", "formula": "HF4Ta", "spin": "singlet", "starts_relaxed": {"by the learned potential": 16, "by DFT, until clearly higher": 3}, "in_PBE0-D3(BJ)": {"bonds_to_the_centre": [{"ligand": "H", "count": 1, "distances_Å": {"Ta–H": 1.739}, "bond_order": 0.87, "relaxed_force_constant_N_per_m": 226, "ligand's_intrinsic_charge_e": -0.2}, {"ligand": "F", "count": 2, "distances_Å": {"Ta–F": 1.866}, "bond_order": 0.83, "relaxed_force_constant_N_per_m": 464, "ligand's_intrinsic_charge_e": -0.46}, {"ligand": "F", "count": 2, "distances_Å": {"Ta–F": 1.841}, "bond_order": 0.87, "relaxed_force_constant_N_per_m": 496, "ligand's_intrinsic_charge_e": -0.44}], "angles_degrees": {"F–Ta–F": [93, 126, 166], "F–Ta–H": [83, 117]}, "centre's_charge_e": {"intrinsic": 2.01, "Bader": 3.01}, "dipole_moment_D": 0.17, "highest_filled_level_eV": -10.06, "orbital_gap_eV": 7.68, "zero_point_energy_kJ_per_mol": 43.2, "entropy_at_298_K_J_per_mol_K": 340, "strongest_harmonic_infrared_bands_[cm⁻¹,km/mol]": [[223, 20], [669, 298], [733, 31], [757, 193], [1976, 124]], "atoms_Å": "Ta 0.000 0.000 0.000; H -0.518 0.851 -1.426; F -0.108 1.696 0.771; F -1.320 -0.689 1.082; F 1.815 -0.125 0.281; F -0.030 -1.471 -1.148"}}, {"species": "HF", "name": "hydrogen fluoride", "formula": "HF", "smiles": "F", "spin": "singlet"}], "run_times": ["search over shapes, conformers and spins, with the learned potential OrbMol-v2, 4 runs (2 to 6 atoms): 10 to 14 s each on 4 vCPUs (AMD EPYC).", "PBE0-D3(BJ) relaxations and vibrations, in the DFT code, 4 runs (2 to 6 atoms): 3 to 268 s each on 4 vCPUs (AMD EPYC).", "single points in four functionals, with PBE0's charges and bond orders, in the DFT code, 5 runs (2 to 8 atoms): 9 to 64 s each on 4 vCPUs (AMD EPYC).", "PBE0 single points without and with spin–orbit coupling, in the DFT code, 5 runs (2 to 8 atoms): 3 to 9 s each on 4 vCPUs (AMD EPYC).", "CCSD(T) in a triple-zeta basis, and MP2 in a quadruple-zeta one, in the DFT code, 2 runs (6 to 8 atoms): 29 to 48 s each on 16 vCPUs (AMD EPYC).", "CCSD(T) in a triple-zeta basis, and MP2 in a quadruple-zeta one, in the DFT code, 2 runs (2 atoms): 3 s each on 4 vCPUs (AMD EPYC).", "CCSD(T) in a triple-zeta basis, and MP2 in a quadruple-zeta one, in the DFT code (6 atoms): 41 s on 8 vCPUs (AMD EPYC).", "search for the saddle point, with the learned potential OrbMol-v2 (8 atoms): 107 s on 4 vCPUs (AMD EPYC).", "PBE0-D3(BJ) saddle search and vibrations, in the DFT code (8 atoms): 429 s on 4 vCPUs (AMD EPYC)."]}